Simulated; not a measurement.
{"formula": "CsK2Sb", "space_group": "Fm-3m", "property": "point defect", "of": {"defect": "K on Cs's site"}, "method": {"name": "HSE06 supercell at one k-point, with the atoms held where r²SCAN+rVV10 left them after a search in PBEsol, and corrected for its size", "program": "VASP 6.6.1, with our DFT code for the band gap and the permittivities, and pydefect 0.10.1 for the correction"}, "notes": ["Charges from +2 to −2 were calculated, in a supercell of 48 atoms whose images lie 12.1 Å apart. There, at one mean-value k-point, away from Γ, VASP relaxed 17 defect structures with PBEsol, and then, with r²SCAN+rVV10, the best at each charge that the defect held. A relaxation stops, often at its first step in the second functional, once it is predicted to gain under 4 meV more in the first or 8 meV in the second, and that gain is counted. One that runs out of steps may have up to 50 meV left. The size correction (after Kumagai and Oba) uses a static permittivity of 13.3.", "An electron that might trap itself beside it wasn't sought. Only the nearest neighbours are listed, so longer bonds may be left out.", "The remaining notes are on the crystal's structure and ground state.", "The gap in r²SCAN+rVV10 is typically 20 to 30% too narrow, by our tests.", "With spin–orbit coupling a gap in r²SCAN+rVV10 is usually too narrow, so it needn't be nearer the real one than the gap without."], "structure": {"cell": {"a": 8.547}, "sites": [["Cs", "4a", 0, 0, 0], ["K", "8c", 0.25, 0.25, 0.25], ["Sb", "4b", 0.5, 0.5, 0.5]], "relaxed_in": "r²SCAN+rVV10", "starting_structure": "a calculated one from the Materials Project"}, "values": {"host_band_gap_eV": 1.77, "stable_charges": [0], "transition_levels": []}, "ground_state": {"method": "r²SCAN+rVV10", "program": "our DFT code", "energy_above_hull_meV_per_atom": 0, "magnetic_order": "none"}, "notes_on_the_results": {"notes": ["VASP then ran HSE06 on one of the defect's structures and on the perfect cell, with the atoms held. Those are the states that were stable in r²SCAN or might become so, and the hybrid hasn't tested any other charge. The valence-band top is the perfect cell's highest level, moved by r²SCAN's step from its k-point to the true top, and the gap of 1.8 eV is HSE06's by our DFT code. These values leave out spin–orbit coupling, which narrows the ground state's gap by 0.15 eV.", "The defect is neutral at every Fermi level, with no level found in the gap. No positive state was found to be stable in the gap. No negative state was found to be stable in the gap.", "Counting from the valence-band top, the study from r²SCAN+rVV10's energies, in the same gap, has no level in the gap.", "At a charge of 0, it has 8 K at 3.65 to 3.68 Å and 6 Sb at 4.26 Å, where Cs had 8 K at 3.70 Å and 6 Sb at 4.27 Å."], "on_the_method": {"known_error": "This sort of defect wasn't checked systematically, but donors' levels deeper than 0.1 eV were 0.3 eV from measured ones on average, and anion vacancies' 0.5 eV."}}, "run_times": {"this_property": ["Our DFT code, r²SCAN single point, 2 runs (4 atoms): 3 s (4×4×4 k-mesh) and 3 s (6×6×6 k-mesh) on 4 vCPUs (AMD EPYC).", "Our DFT code, r²SCAN single point with band energies, 2 runs (4 atoms, 4×4×4 k-mesh): 3 s (bands at 11 k-points) and 4 s (bands at 32 k-points) on 4 vCPUs (AMD EPYC).", "Our DFT code, HSE06 single point with band energies (4 atoms, 4×4×4 k-mesh, bands at 1 k-point): 14 s on 16 vCPUs (AMD EPYC).", "Our DFT code, r²SCAN single point with band energies (4 atoms, 5×5×5 k-mesh, bands at 4 k-points): 5 s on 4 vCPUs (AMD EPYC).", "Our DFT code, r²SCAN DFPT Γ-point phonons, permittivity and Born charges with their ground state (4 atoms, 5×5×5 k-mesh, further k-points of its own for the field's response): 35 s on 4 vCPUs (AMD EPYC).", "pydefect, finite-size charge corrections, 16 runs: 2 to 3 s each on 4 vCPUs (Intel Xeon), summing to 35 s.", "Its runs, timed or not, include those on the perfect crystal, and the semilocal search for the defect's structures."]}}